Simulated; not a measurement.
{"formula": "Au2GeS3", "space_group": "Cmc2_1", "property": "large polarons", "method": {"name": "r²SCAN+rVV10, by Fröhlich's model and Feynman's solution of it, from the band masses, the Born charges and the vibrations at Γ, with the response to a field in r²SCAN", "program": "dft", "known_error": "In our tests on six simple semiconductors and halides, the electrons' coupling lay within 20% of the value that follows from measurements in five (listed by Devreese, arXiv:cond-mat/0004497) and was half of it in CuCl (whose measured phonon we took from memory), and holes, edges of d or f bands and compounds of Pb, Bi or Po weren't tested."}, "notes": ["Spin–orbit coupling is left out. Where an edge is made of the levels of Au, other than s levels, it can change that carrier's mass severalfold, and the other values change with the mass.", "Masses are in electron masses, at the polar phonons' energy from each band edge, and α is the Fröhlich coupling. The model leaves out short-range forces, which can trap a carrier whatever its α.", "Here k is in the reciprocal vectors of the cell that is given."], "caution": "Some of these results are doubtful; see the notes after them.", "structure": {"cell": {"a": 11.521, "b": 7.906, "c": 6.072}, "sites": [["Au", "8b", 0.138, 0.0065, 0], ["Ge", "4a", 0, 0.3608, 0.334], ["S", "4a", 0, 0.376, 0.707], ["S", "8b", 0.1629, 0.2192, 0.2584]], "relaxed_in": "r²SCAN+rVV10", "starting_structure": "a calculated one from the Alexandria database"}, "values": {"electron_frohlich_coupling": 0.314, "electron_polaron_binding_meV": 10.0, "electron_polaron_mass_m_e": 0.4, "hole_frohlich_coupling": 0.411, "hole_polaron_binding_meV": 13, "hole_polaron_mass_m_e": 0.65, "mean_longitudinal_polar_phonon_meV": 32}, "ground_state": {"method": "r²SCAN+rVV10", "program": "dft", "energy_above_hull_meV_per_atom": 49, "magnetic_order": "none"}, "notes_on_the_results": {"notes": ["ε∞ is 6.79 and ε₀ is 8.08, and 1/ε∞ − 1/ε₀, as a mean over directions, is 0.0234. The longitudinal polar modes that screen most lie between 14 and 52 meV. One mean stands for them only roughly.", "Electrons, at a point near k = (0, 0.72, 0): the conductivity mass is 0.38, and α uses ⟨√m⟩² = 0.40. Summed over the polar modes, α is 0.31, and with a mean phonon of 32 meV the length √(ħ/2mω) is 17.5 Å. The polaron is bound by 10 meV, and its mass is 0.40.", "Holes, at Γ: the conductivity mass is 0.60, and α uses ⟨√m⟩² = 0.64. Summed over the polar modes, α is 0.41, and with a mean phonon of 32 meV the length √(ħ/2mω) is 13.7 Å. The polaron is bound by 13.1 meV, and its mass is 0.65. By direction and band, the masses run from about 0.40 to 1.3 or more, so one mass stands for them only roughly.", "With so narrow a calculated gap, ε∞ and a light band's mass can be far off, and the polarons' values with them.", "The remaining notes are on the crystal's structure and ground state.", "Learned potentials relaxed some other structures of this formula and put them higher, and DFT didn't calculate them, so one may still be lower.", "At its size, the gap in r²SCAN+rVV10 is typically 20 to 40% too narrow, by our tests, and can be under half the real one."]}, "run_times": {"this_property": ["r²SCAN+rVV10 finite-difference Γ-point phonons with their ground state (12 atoms, 105 k-points): 84 s on 16 vCPUs (AMD EPYC).", "r²SCAN DFPT permittivity and Born charges with their ground state (12 atoms, 105 k-points, further k-points of its own for the field's response): 47 s on 16 vCPUs (AMD EPYC).", "r²SCAN+rVV10 single point with band energies, 2 runs (12 atoms, 36 k-points): 9 s (bands at 56 k-points) and 18 s (bands at 99 k-points) on 16 vCPUs (AMD EPYC).", "r²SCAN+rVV10 single point with band energies (12 atoms, 36 k-points, bands at 1 k-point): 14 s on 4 vCPUs (Intel Xeon).", "Together these used 43 vCPU-minutes."]}}